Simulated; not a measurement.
{"formula": "LiCu2BP2O8(OH)2", "space_group": "C2/c", "property": "magnetic ground state among collinear orders", "method": {"name": "r²SCAN+U (U = 3 eV on Cu)", "program": "dft", "known_error": "It can choose the wrong order, or give one to a crystal that really has none, and on three antiferromagnets of divalent Cu in our tests, r²SCAN with a U made the strongest coupling 1.3 to 1.9 times the measured one. Its competing phases and elements may have used any of our builds. Put on one zero, their energies agreed within 0.13 meV per atom in nine of ten, but about one magnetic run in fifty ended in another state."}, "notes": ["The moments are spins alone, and a site's is that within a sphere whose radius is about 0.4 of its atom's shortest bond.", "A label such as O3 counts that element's sites, in the structure's order.", "A real form can lie above another if it is made at high pressure or temperature. DFT can also misrank two forms, as r²SCAN puts rutile above anatase, and hcp Co above bcc.", "In our tests on ten oxides and oxychlorides of divalent Cu, the gap in r²SCAN with a U missed measured ones by 0.4 eV on average, and was from 1.0 too narrow to 0.4 too wide."], "caution": "Some of these results are doubtful; see the notes after them.", "values": {"magnetic_order": "ferromagnetic", "kind_of_order_is_decided_in_this_method": false, "net_moment_μB_per_formula_unit": 2.0, "magnetisation_T": 0.13, "site_moments_μB": {"Cu": 0.75, "O3": 0.05, "O4": 0.05, "O5": 0.05}, "list_of_orders": [{"order": "parallel spins", "energy_meV_per_magnetic_atom": 0}, {"order": "spins opposed in none of the Cu–Cu pairs at 3.87 Å, all at 4.57 Å and none at 5.21 Å", "energy_meV_per_magnetic_atom": 0.2}, {"order": "spins opposed in none of the Cu–Cu pairs at 3.87 Å, none at 4.57 Å and all at 5.21 Å", "energy_meV_per_magnetic_atom": 0.6}, {"order": "spins opposed in all of the Cu–Cu pairs at 3.87 Å, none at 4.57 Å and none at 5.21 Å", "energy_meV_per_magnetic_atom": 0.6}]}, "structure": {"cell": {"a": 15.137, "b": 4.761, "c": 9.645, "beta": 91.12}, "sites": [["Li", "4c", 0.25, 0.25, 0], ["Cu", "8f", 0.15, 0.2058, 0.7292], ["H", "8f", 0.0715, 0.143, 0.0796], ["B", "4e", 0, 0.2233, 0.25], ["P", "8f", 0.1437, 0.3214, 0.4123], ["O", "8f", 0.0533, 0.4052, 0.3416], ["O", "8f", 0.0541, 0.0417, 0.1619], ["O", "8f", 0.1464, 0.4306, 0.5609], ["O", "8f", 0.156, 0.0022, 0.4061], ["O", "8f", 0.2147, 0.4858, 0.3322]], "relaxed_in": "r²SCAN+U (U = 3 eV on Cu)", "starting_structure": "a measured one from the Crystallography Open Database"}, "ground_state": {"method": "r²SCAN+U", "program": "dft", "energy_above_hull_meV_per_atom": 8}, "notes_on_the_results": {"notes": ["By their coarse meshes of k-points, the list's energies can be several meV off.", "The lowest orders that were compared lie within 1 meV per magnetic atom of each other, so in this method the crystal would order only below about 10 K, if at all, unless other pairs of spins couple more strongly.", "The crystal lies 8 meV per atom above another structure of this formula, a measured one (COD 7021321) in space group P2_12_12_1.", "The magnetic order is undecided, since the lowest states are too close to rank with confidence. One of them has opposed spins and no net moment, and the values are for another.", "This is the lowest state found from 12 collinear starts. The list's distances and energies, per Cu, are from rougher runs with fewer k-points, on the structure relaxed from parallel spins. With the full k-points, and relaxed only where that promised a gain, the best other state lies 0.2 meV per Cu higher. In the rougher runs, an opposed order at +0.6 meV per Cu has a gap in r²SCAN+U that is 0.11 eV wider than parallel spins'. The list leaves out further states, from +0.6 up.", "The electrons with a U may settle in several states, and this is the lowest that a search found in this cell."]}}